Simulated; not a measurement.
{"formula": "Nd2ThS5", "space_group": "Pnma", "property": "relaxed structure and formation energy", "method": {"name": "r²SCAN", "program": "our DFT code", "known_error": "On compounds of trivalent lanthanides with 4f in the core in our tests, it missed measured volumes by 1.5% and five formation enthalpies by 0.1 eV per atom on average. Its competing phases and elements may have used one too. Put on one zero, their energies agreed within 0.13 meV per atom in nine of ten, but about one magnetic run in fifty ended in another state."}, "notes": ["A learned potential took the relaxation's first steps, and DFT finished it. No distortion of lower symmetry was looked for, except any that an order of spins or orbitals brings, so the crystal may be unstable against one.", "The values with spin–orbit coupling rest on a further run, with no atom moved. All the others leave it out. In our tests on ThN and ThTe, the coupling raised the formation energy by 0.01 eV per atom in our DFT code, but by 0.06 and 0.03 in VASP.", "The hull is built from a list of measured and predicted phases of these elements, in the same method. Most of those were relaxed by a learned potential and then loosely by DFT, which in a few left the potential's cell as it was.", "A label such as S1 counts that element's sites, in the structure's order.", "The formation energy is relative to double hcp Nd, fcc Th and orthorhombic S₈.", "Our list of phases has no other structure of this formula, so none was compared.", "Nd is calculated as trivalent, with its 4f electrons held in the core, so their moment and levels are left out. Its PAW file is pslibrary's, regenerated with an added f projector that was set by agreement with VASP.", "Holding 4f in the core leaves false steps in formation energy from one lanthanide to the next. The energy above the hull mostly cancels these steps. A frozen 4f shell overstates the lanthanides' contraction. In our r²SCAN tests against measured cells, insulators' volumes were typically 2% too large with Pr or Nd and 1 to 2% too small with Dy to Tm, against 0.5% too large with Y, La or Lu.", "Thorium has no stable isotope, so this crystal is radioactive.", "The gap in r²SCAN is typically 20 to 30% too narrow, by our tests.", "Its values with spin–orbit coupling are our DFT code's without it, plus the changes that VASP finds in r²SCAN, since our DFT code can't add it with our PAW files that hold 4f electrons in the core."], "values": {"formation_energy_eV_per_atom": -2.374, "energy_above_hull_meV_per_atom": 0, "band_gap_eV": 1.76, "gap_is_direct": true, "least_direct_gap_eV": 1.76, "density_g_per_cm3": 5.97, "volume_Å3_per_atom": 23.66, "magnetic_order_without_4f_moments": "none", "formation_energy_with_spin_orbit_eV_per_atom": -2.354, "band_gap_with_spin_orbit_eV": 1.68, "least_direct_gap_with_spin_orbit_eV": 1.68, "dimensions_of_bonding": 3, "is_polar": false, "nearest_neighbours_Å": {"Th–S": 2.73, "Nd–S": 2.88}, "neighbours": {"Nd": "8 S at 2.88 to 3.13 Å", "Th": "7 S at 2.73 to 2.90 Å [1 more S at 3.73 Å]", "S1": "1 Th at 2.89 Å and 4 Nd (2 at 2.94 and 2 at 3.00 Å)", "S2": "1 Th at 2.86 Å and 4 Nd (2 at 3.00 and 2 at 3.13 Å)", "S3": "1 Th at 2.90 Å and 4 Nd (2 at 3.00 and 2 at 3.01 Å)", "S4": "2 Th at 2.73 and 2.81 Å and 2 Nd at 2.88 and 2.91 Å"}, "lowest_mixture_of_other_formulas": [{"formula": "Nd2S3", "space_group": "Pnma", "share_of_atoms": 0.625, "formation_energy_eV_per_atom": -2.39, "structure_is_from": "the Materials Project"}, {"formula": "ThS2", "space_group": "Fm-3m", "share_of_atoms": 0.375, "formation_energy_eV_per_atom": -2.315, "structure_is_from": "Alexandria"}], "energy_above_that_mixture_meV_per_atom": -12}, "structure": {"cell": {"a": 12.113, "b": 8.243, "c": 7.583}, "sites": [["Nd", "8d", 0.1783, 0.0005, 0.0172], ["Th", "4c", 0.4912, 0.25, 0.0754], ["S", "4c", 0.2165, 0.25, 0.2986], ["S", "4c", 0.3141, 0.25, 0.8265], ["S", "4c", 0.4988, 0.25, 0.4583], ["S", "8d", 0.1011, 0.0423, 0.6607]], "relaxed_in": "r²SCAN", "before_relaxation": {"source": "a calculated one from the Materials Project", "space_group": "Pnma", "cell": {"a": 12.097, "b": 8.245, "c": 7.582}, "sites": [["Nd", "8d", 0.1781, 0.0005, 0.0183], ["Th", "4c", 0.4913, 0.25, 0.0752], ["S", "4c", 0.2168, 0.25, 0.3], ["S", "4c", 0.3133, 0.25, 0.8281], ["S", "4c", 0.499, 0.25, 0.4585], ["S", "8d", 0.1005, 0.0422, 0.6619]]}}, "notes_on_the_results": {"notes": ["The ThS₂ in the mixture lies 13 meV per atom below a measured form, which is in space group Pnma (COD 7222862).", "The relaxed crystal is itself among the listed phases, one from the Materials Project, and the Materials Project or the COD lists a sample in its space group.", "No moments survive from a start with parallel spins.", "The band gap is direct, at Γ.", "In VASP's r²SCAN, the gap with spin–orbit coupling is 1.68 eV, against 1.76 eV without it."]}, "run_times": {"relaxation_and_ground_state": ["The learned potential PET-OMat, first guess at the structure, which DFT may not use (32 atoms): 9 s on 4 vCPUs (AMD EPYC).", "Our DFT code, r²SCAN single point, 2 runs (32 atoms): 14 s (18 k-points, spin-polarised) and 18 s (75 k-points) on 16 vCPUs (AMD EPYC).", "Our DFT code, r²SCAN relaxation (32 atoms, 18 k-points, 6 steps): 18 s on 16 vCPUs (AMD EPYC).", "Our DFT code, r²SCAN single point with band energies (32 atoms, 18 k-points, bands at 44 k-points): 24 s on 16 vCPUs (AMD EPYC).", "Our DFT code, r²SCAN single point with band energies (32 atoms, 18 k-points, bands at 4 k-points): 43 s on 4 vCPUs (AMD EPYC)."]}}